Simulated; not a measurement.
{"material": "amorphous Hf₄₉Zr₂₉Al₂₂ oxide", "nominal_atomic_percent": {"Al": 7.61, "Hf": 16.96, "O": 65.4, "Zr": 10.03}, "how_its_cells_were_made": "The learned potential PET-MAD-S 1.6 cooled 6 melts of about 100 atoms (starting temperature 4100 to 4500 K) at 91 to 99 K/ps, with its pressure corrected to DFT's, to 45% of their starting temperature, and then to 300 K in a few ps. VASP, in r²SCAN+rVV10 without spin, then relaxed each glass's atoms and volume at 0 K. Springs kept the hot anions from pairing. So fast a quench leaves more disorder than a real glass has, and the composition may really crystallise or unmix.", "cell": "Number 5 of 6. One cell's values scatter about the glass's.", "atoms_in_the_cell": {"Al": 8, "Hf": 17, "O": 66, "Zr": 10}, "structure": {"method": "A learned potential's quench, last relaxed in r²SCAN+rVV10 by our DFT code.", "cubic_cell_side_angstrom": 10.728, "positions_angstrom": {"Al": [[6.8, 5.98, 8.3], [8.36, 2.1, 5.62], [5.07, 3.82, 9.26], [3.7, 9.14, 6.11], [0.25, 7.39, 9.05], [10.46, 7.74, 3.3], [0.73, 4.9, 6.94], [2.85, 1.69, 10.37]], "Hf": [[0.64, 9.54, 6.19], [8.16, 3.33, 2.89], [5.34, 5.67, 2.73], [3.35, 6.12, 7.45], [7.57, 8.03, 2.37], [10.64, 5.06, 2.2], [9.11, 7.06, 6.09], [0.63, 1.89, 5.07], [5.13, 10.38, 1.58], [8.85, 0.22, 3.41], [0.43, 1.41, 8.42], [5.87, 0.62, 4.71], [8.54, 9.19, 8.53], [1.99, 10.34, 2.85], [5.43, 7.53, 10.42], [9.04, 3.69, 7.97], [5.32, 0.38, 8.91]], "O": [[3.48, 9.11, 2.09], [1.35, 0.85, 6.62], [4.24, 10.06, 7.62], [4.23, 6.54, 1.07], [2.09, 1.47, 3.7], [9.2, 4.05, 1.06], [10.23, 10.36, 7.98], [1.15, 3.74, 5.59], [5.83, 7.62, 3.3], [10.54, 8.1, 5.0], [6.06, 5.48, 4.59], [10.29, 7.94, 7.51], [3.41, 4.57, 8.89], [1.02, 8.54, 2.35], [4.53, 9.65, 10.18], [3.52, 6.44, 3.52], [6.9, 6.45, 1.26], [5.13, 1.85, 6.06], [6.37, 8.87, 0.92], [1.56, 3.86, 2.85], [6.98, 2.66, 4.39], [1.22, 5.98, 8.6], [7.27, 6.29, 6.64], [6.52, 4.07, 1.95], [9.49, 2.14, 4.12], [9.32, 9.19, 2.55], [4.43, 7.43, 6.33], [0.98, 6.33, 3.43], [7.93, 8.67, 6.68], [1.24, 2.44, 10.16], [8.15, 7.45, 4.29], [6.76, 3.13, 9.93], [2.4, 9.57, 4.89], [0.5, 3.64, 8.22], [3.26, 3.37, 0.54], [9.62, 6.91, 1.93], [5.25, 9.54, 5.24], [4.78, 1.06, 3.09], [3.21, 0.81, 1.18], [3.78, 4.65, 6.03], [2.12, 0.38, 9.29], [5.65, 4.65, 7.71], [4.31, 2.09, 9.24], [6.02, 0.81, 0.22], [2.18, 8.65, 7.24], [10.72, 10.65, 4.44], [8.96, 10.28, 10.55], [1.79, 6.11, 6.16], [9.85, 2.13, 6.64], [0.55, 0.1, 1.49], [1.34, 5.73, 0.74], [3.86, 7.37, 9.07], [7.26, 0.14, 8.67], [8.38, 1.52, 1.85], [1.28, 8.4, 10.16], [8.3, 5.24, 9.04], [9.53, 7.91, 9.91], [9.34, 2.15, 9.28], [9.31, 4.71, 3.63], [4.2, 3.96, 3.52], [9.77, 5.22, 6.71], [6.87, 7.69, 8.99], [5.79, 5.5, 9.9], [7.55, 3.18, 6.77], [6.91, 10.2, 3.0], [7.89, 0.43, 5.23]], "Zr": [[2.42, 4.98, 4.48], [7.96, 1.3, 10.54], [3.26, 2.6, 2.42], [7.49, 4.79, 0.2], [10.44, 9.21, 0.7], [1.77, 4.39, 9.98], [6.24, 7.59, 5.32], [5.66, 3.81, 5.81], [2.84, 9.21, 9.06], [2.54, 7.16, 1.97]]}}, "density": {"method": "The volume that VASP's r²SCAN+rVV10 gave after the learned potential's quench.", "known_error": "It was 4% from the measured density (root mean square) in 45 oxide glasses and dense films.", "g_per_cm3": 7.02}, "thermal_conductivity": {"method": "Calculated by the harmonic theory of Allen and Feldman, in r²SCAN+rVV10 without spin, by our plane-wave PAW DFT code. That relaxed the cell's atoms again at its volume, to 0.003 eV/Å, and found its force constants by perturbation theory, at 500 eV and Γ. They were interpolated to 4×4×4 wavevectors, with the long-ranged forces of the Born charges. A mode's diffusivity sums its couplings to the others by the heat flux, and we gave that sum's delta function a Gaussian's standard deviation of 1.2 meV, which is four spacings of the lower half of the modes. The modes have Bose–Einstein statistics, and the structure is frozen at every temperature. Anharmonicity, the long free paths of sound waves, any electrons' heat and a film's interfaces are left out.", "known_error": "It usually reads low, and it failed its check on films. For about 55 bulk oxide glasses at room temperature, it gave a median 0.8 of the measured value, and 0.65 to 1.1 for eight in ten. About a quarter of those were measured as diffusivities, which we multiplied by our own heat capacities. For 19 oxide and nitride films the median was 0.8 too, but that range was 0.5 to 1.6, and it predicted the changes between one laboratory's films no better than assuming none. In–Zn and In–Ga–Zn oxides read 0.45 to 0.75, and no oxide of Hf or Zr could be checked. Other temperatures are nearly unchecked, and the cold values can be much lower still, as Si₃N₄'s was at 100 K.", "at_300_k_w_per_m_k": 0.823, "along_x_y_and_z_at_300_k_w_per_m_k": [0.829, 0.849, 0.79], "by_temperature_w_per_m_k": {"100 K": 0.369, "150 K": 0.531, "200 K": 0.659, "250 K": 0.754, "300 K": 0.823, "400 K": 0.91, "500 K": 0.96, "600 K": 0.99}}, "dielectric_response": {"method": "Perturbation theory in r²SCAN+rVV10 by our DFT code, on a shifted 2×2×2 mesh, with the ions' part from the harmonic modes at Γ. One soft mode can dominate that part in a cell.", "known_error": "These weren't themselves checked against measurements. In 356 oxide cells both constants were a median 2% above those of a method in VASP, whose static constant erred by about 25% against measured oxides. That one was 1.6 to 1.8 times too high for five of nine films with much La or Zr, and only 0.4 to 0.6 of the four highest measured constants, those of Nb₂O₅, SrTa₂O₆, LaLuO₃ and a bismuth borate.", "electronic_dielectric_constant": 4.11, "static_dielectric_constant": 17.6, "mean_born_charges_e": {"Al": 2.97, "Hf": 4.89, "O": -2.38, "Zr": 5.05}}, "run_times": ["r²SCAN+rVV10 relaxation, perturbation theory with a field and Allen–Feldman sums in our DFT code (101 atoms): 690 s on 16 vCPUs (AMD EPYC)."]}